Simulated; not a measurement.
{"formula": "Si", "crystal": "Si", "space_group": "Fd-3m", "property": "how much a point defect lowers the lattice thermal conductivity", "of": {"defect": "Y on Si's site", "site": "8a (0.125, 0.125, 0.125)", "charge": 0, "unpaired_electrons": 1, "masses_amu": {"Y": 88.9, "Si": 28.1}, "1e20_per_cm3_as_percent_of_the_atoms": 0.2}, "method": {"programs": "VASP 6.6.1, with our own scripts for the relaxations and force constants", "steps": ["The defect's spin and starting structure were taken from a separate search of ours in VASP, among several structures. By that search's energies in r²SCAN, set against HSE06's band edges, this is its stable charge for Fermi levels from 0.45 to 0.66 eV above the valence-band top, in a gap of 1.14 eV.", "The aim was to relax it in r²SCAN in supercells of 64 and 216 sites, and in HSE06 and PBEsol in 64, and to take its force constants from moving the nearby atoms by ±0.02 Å, for its scattering of phonons. The runs have a cutoff of 420 eV and one k-point, away from Γ, but for r²SCAN's relaxation in the small supercell, which has 4 symmetric ones."], "sites_in_the_supercells": {"small": 64, "large": 216}}, "no_result": "Its force constants in r²SCAN, in the small supercell, leave one distortion unstable, but relaxing along that gained under 1 meV. So either its well is too flat for these force constants to resolve, or the single k-point has softened it, and no harmonic scattering rates can be given.", "structure": {"host": {"cell_in_Å": {"r²SCAN": {"a": 5.44}, "HSE06": {"a": 5.432}, "PBEsol": {"a": 5.436}}, "sites_in_r²SCAN": [["Si", "8a", 0.125, 0.125, 0.125]], "origin_choice": 2, "starting_structure": "a measured one from the Crystallography Open Database"}}, "run_times": ["r²SCAN relaxation in VASP, 2 runs (64 atoms): 430 to 616 s each on 32 vCPUs (AMD EPYC).", "r²SCAN relaxation in VASP, 2 runs (64 atoms): 134 to 139 s each on 16 vCPUs (AMD EPYC, Intel Xeon).", "r²SCAN force constants in VASP, 4 runs (64 atoms): 233 to 1,834 s each on 16 vCPUs (AMD EPYC, Intel Xeon).", "the change in the force constants, and the supercell's stability, 2 runs: 2 to 3 s each on 4 vCPUs (AMD EPYC, Intel Xeon)."]}